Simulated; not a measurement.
{"formula": "SrIrZnGa2", "space_group": "P4/mmm", "property": "orbital make-up of the electronic states", "method": {"name": "r²SCAN, with Löwdin's projections of the states", "program": "our DFT code", "known_error": "In our tests on 61 crystals, our DFT code and VASP agreed within 0.05 eV on a centre and 1 point on a share nine times in ten, but another choice of orbitals often changes a share by 10 to 60% of itself, and typically moves a centre by 0.1 eV, or by 0.3 for an early metal's d and 0.7 for a metal's p."}, "notes": ["Our DFT code projects the states on free atoms' orbitals, made orthogonal by Löwdin's method, and our own script averages over energy, so counts and shares are approximate.", "A shell's centre is the mean energy of the middle 80% of its filled states, over all its element's atoms, and its marks are the means around their 10% and 90% points. Its count includes its share of the bonds, so a formally empty shell has one too.", "In our tests against measurement (in arXiv:1505.05245 and arXiv:2007.11150), r²SCAN put the d states of Zn and Cd 1.6 to 3.2 eV too high.", "Energies are from the Fermi level, and states are counted down to −12 eV, or −17 for Zn 3d, Ga 4s and Ga 4p. A shell may have gaps between its marks, so its centre is a mean and needn't be a level. Weight in a distant band can pull a mark far out, and the centre too.", "Densities of states are of both spins, and are converged to about 5%, except beside narrow peaks and in dips. Those at the Fermi level are averaged over about 0.1 eV, so beside a steep edge they take in its tail.", "The rest of the states lies in shells that aren't named, such as most elements' outer s, or in no orbital, as between the atoms. Most metals' empty p shells aren't projected on, so their neighbours' counts and shares take in part of that weight.", "The empty d shell of Sr is projected on for the shares, and not for the counts.", "The d shell of Sr is wide enough to take in part of the neighbours' states, so its weight at the Fermi level can be too high.", "These states are calculated without spin–orbit coupling, which would split Ir 5d."], "caution": "The crystal's structure or ground state is in some doubt; see the notes after the results.", "values": {"filled_shells": {"Ir 5d": {"electrons_per_atom": 8.2, "centre_eV": -3.76, "lower_mark_eV": -5.8, "upper_mark_eV": -2.3}, "Zn 3d": {"electrons_per_atom": 10.0, "centre_eV": -7.66, "lower_mark_eV": -7.9, "upper_mark_eV": -7.3}, "Ga 4s": {"electrons_per_atom": 1.4, "centre_eV": -6.93, "lower_mark_eV": -9.0, "upper_mark_eV": -3.9}, "Ga 4p": {"electrons_per_atom": 2.4, "centre_eV": -3.23, "lower_mark_eV": -6.7, "upper_mark_eV": -0.6}}, "states_at_the_fermi_level_per_eV_per_atom": 0.58, "mean_states_per_eV_per_atom_in_ranges_from_the_fermi_level": {"−1.5 to 0 eV": 0.26, "−0.3 to 0 eV": 0.56, "0 to 0.3 eV": 0.52, "0 to 1.5 eV": 0.48}, "shares_at_the_fermi_level_percent": {"Sr 4d": 38, "Ga 4p": 29, "Ir 5d": 24, "Ga 4s": 1, "the rest": 8}, "states_at_the_fermi_level_per_eV_per_atom_of_its_element": {"Sr 4d": 1.09, "Ir 5d": 0.7, "Zn 3d": 0.008, "Ga 4s": 0.022, "Ga 4p": 0.42}}, "structure": {"cell": {"a": 4.771, "c": 4.865}, "sites": [["Sr", "1a", 0, 0, 0], ["Ir", "1d", 0.5, 0.5, 0.5], ["Zn", "1c", 0.5, 0.5, 0], ["Ga", "2e", 0, 0.5, 0.5]], "relaxed_in": "r²SCAN", "starting_structure": "a calculated one from the Alexandria database"}, "ground_state": {"method": "r²SCAN", "program": "our DFT code", "energy_above_hull_meV_per_atom": 87, "magnetic_order": "ferromagnetic", "kind_of_order_is_decided_in_this_method": false}, "notes_on_the_results": {"notes": ["Within 1.5 eV of the Fermi level the density of states, per eV and atom and averaged over about 0.1 eV, is highest (0.62) at −0.05 eV. Within 1.5 eV of the Fermi level it is lowest (0.096) at −0.70 eV.", "The remaining notes are on the crystal's structure and ground state.", "DFT often gives a metal weak moments that the real one lacks, so this one's may not be real."]}, "run_times": {"this_property": ["Our DFT code, r²SCAN single point with density of states, 4 runs (5 atoms, 14×14×14 k-mesh for the density of states, spin-polarised): from 29 s (448 k-points) to 50 s (11×11×11 k-mesh) on 16 vCPUs, summing to 2.6 min.", "Of these, the runs added for the analysis of the shells (methods run: r²SCAN) used 23 vCPU-minutes.", "Of these, the runs added for the analysis of the Fermi level (methods run: r²SCAN) used 19 vCPU-minutes.", "A calculation may also rest on runs that weren't added for it."]}}